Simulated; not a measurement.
{"formula": "ScAlCO", "space_group": "P6_3mc", "property": "point defect", "of": {"defect": "N on O's site"}, "method": {"name": "HSE06 supercell at one k-point, with the atoms held where r²SCAN left them after a search in PBEsol, and corrected for its size", "program": "VASP 6.6.1, with our DFT code for the band gap and the permittivities, and pydefect 0.10.1 for the correction"}, "notes": ["Charges from +1 to −1 were calculated, in a supercell of 72 atoms whose images lie 9.7 Å apart. There, at one mean-value k-point, away from Γ, VASP relaxed ten defect structures with PBEsol, and then, with r²SCAN, the best at each charge that the defect held. A relaxation stops, often at its first step in the second functional, once it is predicted to gain under 4 meV more in the first or 8 meV in the second, and that gain is counted. One that runs out of steps may have up to 50 meV left. The size correction (after Kumagai and Oba) uses a static permittivity of 13 to 22 by axis.", "Only the nearest neighbours are listed, so longer bonds may be left out.", "A shallow level's depth isn't the hybrid's own, since the model takes its mass and permittivity from the study in r²SCAN.", "The remaining notes are on the crystal's structure and ground state.", "The gap in r²SCAN is typically 20 to 30% too narrow, by our tests."], "caution": "Some of these results are doubtful; see the notes after them.", "structure": {"cell": {"a": 3.245, "c": 10.177}, "sites": [["Sc", "2b", "1/3", "2/3", 0], ["Al", "2a", 0, 0, 0.2167], ["C", "2b", "1/3", "2/3", 0.6381], ["O", "2a", 0, 0, 0.3932]], "relaxed_in": "r²SCAN", "starting_structure": "a calculated one from the Materials Project"}, "values": {"host_band_gap_eV": 2.17, "stable_charges": [0, -1], "transition_levels": [{"charges": "0/-1", "above_valence_band_eV": 0.04, "below_conduction_band_eV": 2.14, "kind": "shallow acceptor"}]}, "ground_state": {"method": "r²SCAN", "program": "our DFT code", "energy_above_hull_meV_per_atom": 0, "magnetic_order": "none"}, "notes_on_the_results": {"notes": ["VASP then ran HSE06 on two of the defect's structures and on the perfect cell, with the atoms held. Those are the states that were stable in r²SCAN or might become so, and the hybrid hasn't tested any other charge. The valence-band top is the perfect cell's highest level, moved by r²SCAN's step from its k-point to the true top, and the gap of 2.2 eV is HSE06's by our DFT code.", "As the Fermi level rises through the gap, the defect's charge goes from 0 to −1. (0/−1) is shallow: no deeper state of its hole was found, and a hydrogen-like model with a calculated band mass of 0.92 free-electron masses binds it by roughly 0.036 eV. No positive state was found to be stable in the gap.", "Counting from the valence-band top, the study from r²SCAN's energies, in the same gap, has (0/−1) shallow, about 0.036 eV from the valence-band top by a hydrogen-like model.", "At a charge of −1, it has 1 Al at 1.82 Å and 3 Sc at 2.08 Å, where O had 1 Al at 1.80 Å and 3 Sc at 2.17 Å.", "In HSE06 some of the charge is in a band at a charge of 0, so that state is left out.", "These further numbers aren't settled. A state at a charge of 0 isn't counted, since some of the charge is in a band. If it is counted, then by HSE06's own states, at 0 and −1, (0/−1) lies 0.22 eV above the valence-band top. The energy of so spread a hole depends on the cell. At its one k-point, the perfect crystal's highest filled level lies 0.23 eV below the valence-band top, and the hole gains up to 0.16 eV by exchange with itself."], "on_the_method": {"known_error": "Only two deep acceptors' levels were checked, which were 0.06 and 0.13 eV deeper than measured."}}, "run_times": {"this_property": ["Our DFT code, r²SCAN single point (8 atoms, 147 k-points): 4 s on 4 vCPUs (Intel Xeon 6975P-C).", "Our DFT code, HSE06 single point with band energies (8 atoms, 147 k-points, bands at 2 k-points): 23 s on 16 vCPUs (AMD EPYC).", "Our DFT code, r²SCAN single point with band energies (8 atoms, 243 k-points, bands at 4 k-points): 5 s on 4 vCPUs (AMD EPYC).", "Our DFT code, r²SCAN DFPT Γ-point phonons, permittivity and Born charges with their ground state (8 atoms, 243 k-points, 576-point k-mesh for the density and further k-points of its own for the field's response): 21 s on 16 vCPUs (AMD EPYC).", "pydefect, finite-size charge corrections, 10 runs: 3 s each on 4 vCPUs (AMD EPYC), summing to 30 s.", "Its runs, timed or not, include those on the perfect crystal, and the semilocal search for the defect's structures."]}}